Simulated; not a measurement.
{"formula": "SrPt5Au7", "space_group": "Imm2", "property": "relaxed structure and formation energy", "method": {"name": "r²SCAN", "program": "dft", "known_error": "On alloys and other crystals with few anions or none in our tests, it missed measured formation enthalpies by 0.05 eV per atom and volumes by 1.5% on average. Its competing phases and elements may have used any of our builds. Put on one zero, their energies agreed within 0.13 meV per atom in nine of ten, but about one magnetic run in fifty ended in another state."}, "notes": ["A learned potential took the relaxation's first steps, and DFT finished it. No distortion of lower symmetry was looked for, except any that an order of spins or orbitals brings, so the crystal may be unstable against one.", "The values with spin–orbit coupling rest on a further run, with no atom moved. All the others leave it out.", "The hull is built from a list of measured and predicted phases of these elements, in the same method. Most of those were relaxed by a learned potential and then loosely by DFT, which in a few left the potential's cell as it was.", "In our tests the cohesive energies of 22 transition metals missed by 0.4 eV per atom on average, and a compound carries its elements' errors in proportion.", "The states at the Fermi level are averaged over about 0.1 eV.", "A label such as Pt1 counts that element's sites, in the structure's order.", "The formation energy is relative to fcc Sr (ferromagnetic in r²SCAN, unlike the real metal; the moments lower that metal by about 8 meV per Sr atom), fcc Pt and fcc Au.", "Our list of phases has no other structure of this formula, so none was compared."], "values": {"formation_energy_eV_per_atom": -0.238, "energy_above_hull_meV_per_atom": 39, "cohesive_energy_eV_per_atom": 4.4, "band_gap_eV": 0.0, "states_at_fermi_level_per_eV_per_atom": 0.45, "unenhanced_sommerfeld_coefficient_mJ_per_K2_per_mol_of_atoms": 1.06, "density_g_per_cm3": 17.01, "volume_Å3_per_atom": 18.34, "magnetic_order": "none", "formation_energy_with_spin_orbit_eV_per_atom": -0.23, "band_gap_with_spin_orbit_eV": 0.0, "states_at_fermi_level_with_spin_orbit_per_eV_per_atom": 0.49, "dimensions_of_bonding": 3, "is_polar": true, "nearest_neighbours_Å": {"Pt–Pt": 2.69, "Pt–Au": 2.72, "Sr–Au": 3.11}, "neighbours": {"Sr": "10 Au at 3.11 to 3.47 Å and 10 Pt (2 at 3.52, 4 at 3.54 and 4 at 3.60 Å)", "Pt1": "4 Pt at 2.69 Å, 6 Au (2 at 2.84, 2 at 2.89 and 2 at 2.97 Å) and 2 Sr at 3.52 Å [distorted icosahedron]", "Pt2": "3 Pt (1 at 2.69, 1 at 2.74 and 1 at 2.75 Å), 7 Au at 2.72 to 2.84 Å and 2 Sr at 3.54 and 3.60 Å [icosahedron]", "Au1": "4 Pt at 2.84 Å, 9 Au at 2.93 to 3.46 Å and 1 Sr at 3.16 Å", "Au2": "6 Pt (4 at 2.81 and 2 at 2.89 Å), 7 Au (1 at 3.04, 2 at 3.10 and 4 at 3.47 Å) and 1 Sr at 3.11 Å", "Au3": "4 Pt at 2.73 Å, 6 Au (2 at 2.88, 2 at 2.93 and 2 at 2.94 Å) and 2 Sr at 3.47 Å [distorted icosahedron]", "Au4": "5 Pt (2 at 2.72, 2 at 2.74 and 1 at 2.97 Å), 5 Au at 2.88 to 3.10 Å and 2 Sr at 3.38 Å [distorted icosahedron]", "Au5": "5 Pt (2 at 2.83 and 3 at 2.84 Å), 8 Au (4 at 2.93 to 3.01 and 4 at 3.46 to 3.47 Å) and 1 Sr at 3.20 Å"}, "lowest_mixture_of_other_formulas": [{"formula": "Au", "share_of_atoms": 0.538}, {"formula": "SrPt5", "space_group": "P6/mmm", "share_of_atoms": 0.462, "formation_energy_eV_per_atom": -0.601, "structure_is_from": "the Materials Project"}], "energy_above_that_mixture_meV_per_atom": 39}, "structure": {"cell": {"a": 5.491, "b": 9.327, "c": 9.311}, "sites": [["Sr", "2a", 0, 0, 0], ["Pt", "2b", 0, 0.5, 0.2627], ["Pt", "8e", 0.2501, 0.2478, 0.7525], ["Au", "2a", 0, 0, 0.3393], ["Au", "2a", 0, 0, 0.6662], ["Au", "2b", 0, 0.5, 0.7281], ["Au", "4d", 0, 0.2889, 0.5016], ["Au", "4d", 0, 0.343, 0.0013]], "relaxed_in": "r²SCAN", "before_relaxation": {"source": "a calculated one from the Alexandria database", "space_group": "Imm2", "cell": {"a": 5.572, "b": 9.372, "c": 9.398}, "sites": [["Sr", "2a", 0, 0, 0], ["Pt", "2b", 0, 0.5, 0.2693], ["Pt", "8e", 0.2496, 0.2471, 0.7565], ["Au", "2a", 0, 0, 0.34], ["Au", "2a", 0, 0, 0.6642], ["Au", "2b", 0, 0.5, 0.7313], ["Au", "4d", 0, 0.287, 0.5053], ["Au", "4d", 0, 0.3426, 0.0056]]}}, "notes_on_the_results": {"notes": ["No lower state came from starting with parallel spins."]}, "run_times": {"relaxation_and_ground_state": ["The learned potential PET-MAD, first guess at the structure, which DFT may not use (13 atoms): 15 s on 4 vCPUs (AMD EPYC).", "r²SCAN single point, 2 runs (13 atoms): 24 s (160 k-points, light settings) and 33 s (45 k-points, spin-polarised) on 4 vCPUs (Intel Xeon).", "r²SCAN single point, 3 runs (13 atoms): from 23 s (160 k-points, spin-polarised, light settings) to 35 s (360 k-points) on 16 vCPUs (Intel Xeon), summing to 83 s.", "r²SCAN relaxation (13 atoms, 160 k-points, 5 steps): 50 s on 16 vCPUs (Intel Xeon).", "r²SCAN single point with band energies (13 atoms, 180 k-points, bands at 145 k-points): 32 s on 16 vCPUs (Intel Xeon).", "r²SCAN single point with density of states (13 atoms, 144 k-points, 1,152-point k-mesh for the density of states): 26 s on 16 vCPUs (Intel Xeon).", "r²SCAN+SOC single point with density of states (13 atoms, 144 k-points, 1,152-point k-mesh for the density of states): 1.7 min on 16 vCPUs (AMD EPYC).", "Together these used 83 vCPU-minutes."]}}